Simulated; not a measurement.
{"formula": "FeCO3", "space_group": "C2/c", "property": "electric field gradients and quadrupole couplings", "method": {"name": "r²SCAN+U (U = 2.5 eV on Fe)", "program": "dft", "known_error": "In our tests on 74 crystals, none a known magnet or with a U, 83 quadrupole couplings lay typically 10% from the measured ones, but small ones can be far off, and in four salts with nearly degenerate d orbitals Fe's Mössbauer splittings were mostly 1.6 to 3 times too large."}, "notes": ["The gradients are for atoms at rest. Vzz is the tensor's principal value of largest size. A coupling is the size of eQVzz/h, for the isotope's tabulated quadrupole moment Q (Stone, IAEA, INDC(NDS)-0833, 2021). A site's number counts its element's sites in the structure's order.", "The gradients are those of the magnetic state, whose order, uneven filling of the orbitals or slight distortion can give a site a gradient or an asymmetry that the structure's symmetry forbids. Where it makes a site's atoms differ, the largest is given. An NQR line leaves out the hyperfine field of that order, which would split it.", "The remaining notes are on the crystal's structure and ground state.", "In our tests on oxides, the gap in r²SCAN with a U missed measured ones by 0.5 eV on average, and was about as often too wide as too narrow.", "r²SCAN+U can choose the wrong magnetic order, or give one to a crystal that really has none.", "With a U, an order of the d orbitals can distort a crystal far more than it really does."], "caution": "Some of these results are doubtful; see the notes after them.", "structure": {"cell": {"a": 8.066, "b": 4.749, "c": 5.763, "beta": 117.32}, "sites": [["Fe", "4c", 0.25, 0.25, 0], ["C", "4e", 0, 0.2458, 0.25], ["O", "4e", 0, 0.9754, 0.25], ["O", "8f", 0.1369, 0.3813, 0.2464]], "relaxed_in": "r²SCAN+U (U = 2.5 eV on Fe)", "starting_structure": "a measured one from the Crystallography Open Database"}, "values": {"sites": {"Fe": {"Vzz_1e21_V_per_m2": 18.7, "asymmetry": 0.26}, "C": {"Vzz_1e21_V_per_m2": 2.95, "asymmetry": 0.06}, "O1": {"Vzz_1e21_V_per_m2": 12.1, "asymmetry": 0.97, "isotope": "17O", "quadrupole_coupling_size_MHz": 7.46, "highest_NQR_line_MHz": 1.98}, "O2": {"Vzz_1e21_V_per_m2": 12.2, "asymmetry": 0.94, "Vzz_axis": "towards a neighbouring C", "isotope": "17O", "quadrupole_coupling_size_MHz": 7.54, "highest_NQR_line_MHz": 2.01}}}, "ground_state": {"method": "r²SCAN+U", "program": "dft", "energy_above_hull_meV_per_atom": 0, "magnetic_order": "antiferromagnetic"}, "notes_on_the_results": {"notes": ["By Löwdin's projections, O1's p orbital along the axis of Vzz holds 1.45 electrons, and the two across it 1.75 each on average; O2's p orbital along the axis of Vzz holds 1.45 electrons, and the two across it 1.75 each on average. These counts move charge from anions to cations, so they compare only between sites with like neighbours, and to about 0.03 electron. They can explain a change of tens of percent in a gradient, but no smaller one.", "Where the asymmetry is near 1, Vzz's sign and axis say little.", "The remaining notes are on the crystal's structure and ground state.", "The crystal's relaxation began in space group R-3c with 10 atoms in the primitive cell, and didn't keep that symmetry.", "The electrons with a U may settle in several states, and this is the lowest that a search found in this cell."]}, "run_times": {"this_property": ["r²SCAN+U single point with electric field gradients (20 atoms, 192 k-points, spin-polarised): 21 s on 16 vCPUs (AMD EPYC).", "r²SCAN+U single point (20 atoms, 192 k-points, spin-polarised): 24 s on 16 vCPUs (AMD EPYC).", "Together these used 12 vCPU-minutes."]}}